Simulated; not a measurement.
{"formula": "BiRuO5", "space_group": "P1", "property": "one free layer's structure and bands, and the energy to peel it off the crystal", "method": {"name": "r²SCAN+rVV10, with HSE06 for the gap that is marked so", "program": "dft", "known_error": "Layers with moments or a Hubbard U are all but untested against measurement, and in our tests of r²SCAN+rVV10 on others its exfoliation energies lay within the wide scatter of measurements for three crystals and 35% under the one measurement for a fourth, the gaps of 11 monolayers were on average a fifth narrower than tunnelling spectra give on a substrate (which itself narrows them), and the ionisation energies of three dichalcogenides were within 0.15 eV of the usual values on a substrate, so that with the narrow gaps their affinities came out 0.4 to 0.6 eV too large, while wide-gap BN's ionisation energy was 1.5 eV too small. Those tests were all without HSE06."}, "notes": ["Here k is in the reciprocal vectors of the layer's cell.", "The layer's other figures leave out spin–orbit coupling.", "The free layer keeps the order of spins that it has within the crystal, though the crystal as a whole is antiferromagnetic, and no other was tried.", "The shortest contact between the crystal's layers is O–O.", "The layer was relaxed with about 14 Å of vacuum between its images, keeping its symmetry, and wasn't tested for distortions or unstable vibrations. Its cell is converged to about 0.3% by its stress, with any steps made between relaxations in fixed cells.", "The space group and the ground state are the bulk crystal's, as are the sizes of the errors in the later notes, though their warnings about the method hold for the layer too.", "The remaining notes are on the crystal's structure and ground state.", "The ground state's two gaps alone don't show whether spin–orbit coupling has inverted the bands.", "Without a U, the gap in r²SCAN+rVV10 of a compound with moments on an open d shell can be several times too narrow.", "The magnetic orders were compared without spin–orbit coupling, which is strong on Ru, and can change which is lowest.", "r²SCAN+rVV10 can choose the wrong magnetic order, or give one to a crystal that really has none."], "caution": "Some of these results are doubtful; see the notes after them.", "values": {"exfoliation_energy_meV_per_Å2": 16.5, "exfoliation_energy_meV_per_atom": 35, "layer_band_gap_eV": 0.33, "layer_gap_is_direct": false, "layer_least_direct_gap_within_one_spin_eV": 0.47, "layer_valence_top_at": "a point near k = (0.39, −0.53)", "layer_conduction_bottom_at": "k = (0, 0.5)", "layer_band_gap_hse06_eV": 1.19, "layer_band_gap_with_spin_orbit_eV": 0.31, "layer_ionisation_energy_eV": 6.95, "layer_electron_affinity_eV": 6.63, "layer_magnetic_order": "ferromagnetic", "layer_net_moment_μB_per_formula_unit": 1.0, "layer_thickness_between_outermost_nuclei_Å": 5.86, "layer_strain_when_freed_percent": {"least": -1.5, "greatest": 1.6}, "layer_spacing_in_the_crystal_Å": 7.44, "shortest_contact_between_layers_Å": 2.71}, "structure": {"free_layer": {"layer_group_in_its_standard_setting": "p11a", "cell": {"a": 5.644, "b": 5.776, "gamma": 114.58}, "columns": ["element", "x", "y", "height_Å", "moment_within_its_sphere_μB"], "atoms": [["Bi", 0.4808, 0.0023, -1.334, -0.01], ["Bi", 0.9808, 0.0023, 1.334, -0.01], ["Ru", 0.8586, 0.6, -1.854, 0.45], ["Ru", 0.3586, 0.6, 1.854, 0.45], ["O", 0.6781, 0.3424, -2.931, 0.19], ["O", 0.1737, 0.6638, -2.47, -0.01], ["O", 0.7138, 0.8037, -2.34, 0.09], ["O", 0.088, 0.8956, -0.519, -0.02], ["O", 0.7444, 0.4064, -0.429, 0.01], ["O", 0.2444, 0.4064, 0.429, 0.01], ["O", 0.588, 0.8956, 0.519, -0.02], ["O", 0.2138, 0.8037, 2.34, 0.09], ["O", 0.6737, 0.6638, 2.47, -0.01], ["O", 0.1781, 0.3424, 2.931, 0.19]], "relaxed_in": "r²SCAN+rVV10"}, "bulk_crystal": {"cell": {"a": 5.632, "b": 5.713, "c": 8.092, "alpha": 111.01, "beta": 90.32, "gamma": 113}, "sites": [["Bi", "1a", 0, 0, 0], ["Bi", "1a", 0.4127, 0.7757, 0.6358], ["Ru", "1a", 0.4056, 0.6367, 0.0677], ["Ru", "1a", 0.7871, 0.3442, 0.5823], ["O", "1a", 0.0793, 0.3418, 0.5019], ["O", "1a", 0.0512, 0.743, 0.7529], ["O", "1a", 0.2399, 0.3286, 0.8787], ["O", "1a", 0.259, 0.4753, 0.215], ["O", "1a", 0.2801, 0.8886, 0.1281], ["O", "1a", 0.5765, 0.0014, 0.4353], ["O", "1a", 0.6277, 0.5061, 0.5052], ["O", "1a", 0.5832, 0.8164, 0.8846], ["O", "1a", 0.7112, 0.2635, 0.7703], ["O", "1a", 0.7385, 0.7283, 0.1396]], "relaxed_in": "r²SCAN+rVV10", "starting_structure": "a calculated one from the Alexandria database"}}, "ground_state": {"method": "r²SCAN+rVV10", "program": "dft", "energy_above_hull_meV_per_atom": 159, "magnetic_order": "antiferromagnetic"}, "notes_on_the_results": {"notes": ["Where the edges lie is less sure than the gap, since other valleys may come close.", "In HSE06, by the DFT code, at the same positions and without spin–orbit coupling, the layer's gap is 1.19 eV. The crystal's gap in HSE06 is 1.13 eV.", "In the DFT code's r²SCAN+rVV10, the layer's gap is 0.31 eV with spin–orbit coupling and 0.33 eV without. The gaps alone don't show whether it has inverted the bands. The run with the coupling was started with the spins along the layer's normal.", "The remaining notes are on the crystal's structure and ground state.", "The crystal's relaxation moved far from the starting structure."]}, "run_times": {"this_property": ["r²SCAN+rVV10 single point, 11 runs (spin-polarised): from 10 s (14 atoms, 24 k-points, cell with vacuum) to 68 s (28 atoms, 108 k-points) on 16 vCPUs (AMD EPYC), summing to 8.7 min.", "r²SCAN+rVV10 relaxation in a fixed cell, 5 runs (14 atoms, 36 k-points, spin-polarised, cell with vacuum): from 31 s (6 steps) to 38 s (8 steps) on 16 vCPUs (AMD EPYC), summing to 2.8 min.", "r²SCAN+rVV10 single point with band energies, 6 runs (14 atoms, 36 k-points, spin-polarised, cell with vacuum): from 25 s (bands at 25 k-points) to 49 s (bands at 77 k-points) on 16 vCPUs (AMD EPYC), summing to 3.2 min.", "HSE06 single point with band energies, 2 runs (spin-polarised): 60 s (14 atoms, 16 k-points, bands at 3 k-points, cell with vacuum) and 1.9 min (28 atoms, 24 k-points, bands at 6 k-points) on 32 vCPUs (AMD EPYC).", "r²SCAN+rVV10+SOC single point with band energies, 2 runs (14 atoms, 24 k-points, cell with vacuum): 3.0 min (bands at 21 k-points) and 6.4 min (with a search for the band edges over many further k-points) on 16 vCPUs (AMD EPYC).", "Together these used 8.0 vCPU-hours."]}}